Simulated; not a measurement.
{"fragment": "HCO", "formula": "CHO", "covered_by": "PF3*, 3 in the cell, or 2.9 a nm²", "face": "Ru(0001)", "about": "Part of a network of reactions for the thermal atomic layer deposition of Ru on itself. The slab was cut from the crystal at rev-vdW-DF2's lattice (a = 2.711, c = 4.276 Å), and is 6.4 Å thick, with its lowest 50% of atoms held. In rev-vdW-DF2's tests of this slab with Cl, CO and an adatom, a finer k-mesh than the energies' moved an energy of adsorption by up to 0.01 eV (0.5%), a wider cell (where the site was the same) by 0.01 eV (0.6%), and more held layers by 0.07 eV (3.3%), where the percentages are of those energies' mean size.", "method": "Plane-wave PAW DFT in our DFT code. rev-vdW-DF2 made the structures and vibrations, from starts that learned potentials proposed, and r²SCAN+rVV10, optB88-vdW and RPBE are single points on those structures. optB88-vdW is close kin to rev-vdW-DF2, so their agreement shows little. RPBE has no dispersion, so it binds large fragments too weakly, to the slab and to each other. A star marks what is adsorbed. Energies are electronic, with no zero-point energy unless they say so. PET-MAD ran with D3 dispersion. The slab is Ru64, with its lowest 32 atoms held, in a cell of 1.02 nm² by 22.5 Å, with a dipole correction. Its k-mesh is 2×2 shifted for structures and 3×3 shifted for energies, which are extrapolated from a Gaussian smearing of 0.2 eV. Each energy had a search for lower electronic states. rev-vdW-DF2's also tested for a magnet, and the other methods have spin only where it found one. In a bond or a structure the slab's atoms are marked (s) and the layer's (l), and z is from the slab's highest atom under the layer alone. Atoms count as bonded within 1.22 times the sum of their covalent radii plus 0.1 Å, and hollows of different stacking aren't told apart. Wavenumbers are with the slab held still, so by the reduced mass the stretch of a bond to one of its atoms is too low, by up to about half where that atom is much the lighter. The layer is held still too, so the stretch of a heavy atom's bond to one of its light atoms can be several times too low. The layer's copies are spectators, and whatever the equation names is added to them. Every structure has that same count, which stay whole on the slab but are arranged anew, and its energy is taken against the layer alone, as its own search arranged it, which needn't be the lowest way. What is added can squeeze the spectators into the rest of a small cell, which can cost more than on a wide face at this coverage. Only a metal atom that is added, bare or in a complex, may bond to spectators, and not if one of its ligands is their like. Any other bond to one counts as another species, and so as another step. Whether such a layer would form, or last at a process's temperature, isn't tested here.", "the_layer_alone_in_rev-vdW-DF2": {"copies_by_their_bonds": {"P to 1 Ru": 3}}, "known_errors": ["Against 9 binding energies of H, O and small molecules on Ru, Rh and Ir, derived from measurements, the mean absolute error was 0.33 eV (29% of the mean size) in rev-vdW-DF2, 0.49 (43%) in r²SCAN+rVV10, 0.33 (29%) in optB88-vdW and 0.29 (25%) in RPBE. In rev-vdW-DF2, all of them were too strong. RPBE's error is mostly that of NH₃ and two alkanes, which it binds too weakly or not at all. In rev-vdW-DF2, 7 differences between them of over 0.2 eV (0.61 on average) were 25% off, and 100% had the right sign. So rev-vdW-DF2 missed our pass mark (0.2 eV and 25%, with differences under 50% off and 85% right in sign). Trends between faces are barely tested. No measured case had a halogen, a precursor or a large ligand, or was on Mo or a compound.", "That check is of clean faces. Among spectators only two values were checked, water's binding among O on Ru and CO's barrier to burning among O on Rh (with 0.44 of a layer, against the measured 0.5), and the mean absolute error was 0.18 eV (20% of the mean size) in rev-vdW-DF2, 0.33 (37%) in r²SCAN+rVV10, 0.18 (21%) in optB88-vdW and 0.27 (30%) in RPBE. These are too few for a pass.", "A lower arrangement may exist. A fragment that is no step's reactant has seldom had such a start.", "Of 161 random states and tops on covered faces, a search twice as long from another seed found one lower by over 0.1 eV for 29 (18%), by 1.12 eV at most, and only a higher one for 25. It found one for 1 of the 2 that had none.", "In 14 random cases with no spin in the narrower cells, VASP's r²SCAN+rVV10 gave the saddles' heights over their two ends within 0.008 eV of this program's on average (1.0% of their mean size), and 0.04 eV at worst."], "search": "The learned potential PET-MAD relaxed 72 starts, and then 32 changes to the lowest. Some were set aside, as it broke up (7 starts); a spectator broke up (1 start). Another learned potential relaxed the lowest again. DFT relaxed 5 of the proposed structures.", "reaction": "CH4(g) + H2O(g) → HCO* + 2.5 H2(g)", "its_energy_eV": {"covered": {"rev-vdW-DF2": 1.14, "r²SCAN+rVV10": 1.24, "optB88-vdW": 1.11, "RPBE": 1.97, "range": "0.86 eV, 63% of their mean size (0.13 eV without RPBE)", "signs": "agree"}, "clean": {"rev-vdW-DF2": 1.14, "r²SCAN+rVV10": 1.23, "optB88-vdW": 1.13, "RPBE": 1.88}}, "rise_from_the_clean_face_eV": {"rev-vdW-DF2": 0.0, "r²SCAN+rVV10": 0.01, "optB88-vdW": -0.02, "RPBE": 0.09, "range": "0.11 eV, of values near zero (0.03 eV without RPBE)", "signs": "too near zero to tell"}, "in_rev-vdW-DF2": {"bonded": "C to 2 Ru; O to 2 Ru", "bonded_on_the_clean_face": "C to 2 Ru; O to 2 Ru", "bonds_to_the_slab_Å": {"C1–Ru(s)": [2.01, 2.23], "O3–Ru(s)": [2.14, 2.29]}, "own_bonds_Å": {"C1–H2": 1.11, "C1–O3": 1.33}, "bader_charge_e": -0.55, "bader_charges_e": {"C1": 0.34, "H2": 0.1, "O3": -0.99}, "work_function_eV": {"the_layer_alone": 5.68, "with_it": 5.57}, "wavenumbers_cm-1": "152 206 253 364 537 710 1124 1188 2925", "to_the_nearest_spectators_Å": ["H2–F(l) 2.92", "O3–F(l) 3.10", "O3–F(l) 3.19"], "structure_Å": "C1 0.00 0.00 1.58; H2 -0.03 -0.63 2.49; O3 0.75 1.09 1.69; Ru(s) -1.18 -0.20 -0.04; Ru(s) 1.54 -0.19 -0.04; Ru(s) 0.24 2.17 -0.09; F(l) -0.81 -3.41 2.93; F(l) -1.13 3.17 3.01; F(l) 3.67 1.11 2.96"}, "doubts": ["Some of these results are doubtful; see the notes after them."], "notes_on_the_results": {"doubts": ["In rev-vdW-DF2 2 of 5 starts of HCO* on the clean face didn't stay as they were. The lowest of those became CO* + H*, 1.00 eV below the given state, which may be short-lived."]}, "run_times": ["a search for a fragment's layers with the learned potential PET-MAD (96 atoms): 1,696 s on 16 vCPUs (AMD EPYC).", "anneals by molecular dynamics, and relaxations with a learned potential, and not DFT (76 atoms): 89 s on one shared H100.", "relaxations with a learned potential, and not DFT, 2 runs (76 to 79 atoms): 1 to 2 s each on one shared H100.", "rev-vdW-DF2 relaxation of a slab in our DFT code, 9 runs (76 to 79 atoms): 71 to 500 s each on 16 vCPUs (AMD EPYC, Intel Xeon).", "rev-vdW-DF2 single point on a slab in our DFT code, with a search for lower electronic states, 4 runs (76 to 79 atoms): 54 to 325 s each on 16 vCPUs (AMD EPYC, Intel Xeon).", "a search for a fragment's poses with the learned potential PET-MAD (67 atoms): 106 s on 16 vCPUs (AMD EPYC).", "a search for a fragment's poses among spectators with the learned potential PET-MAD (79 atoms): 446 s on 16 vCPUs (Intel Xeon).", "r²SCAN+rVV10 single point on a slab in our DFT code, with a search for lower electronic states, 2 runs (76 to 79 atoms): 126 to 499 s each on 16 vCPUs (AMD EPYC, Intel Xeon).", "optB88-vdW single point on a slab in our DFT code, with a search for lower electronic states, 2 runs (76 to 79 atoms): 47 to 64 s each on 16 vCPUs (AMD EPYC).", "RPBE single point on a slab in our DFT code, with a search for lower electronic states, 2 runs (76 to 79 atoms): 32 to 151 s each on 16 vCPUs (AMD EPYC, Intel Xeon).", "rev-vdW-DF2 force constants of an adsorbate by finite differences in our DFT code (79 atoms): 984 s on 16 vCPUs (Intel Xeon)."]}